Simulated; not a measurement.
{"formula": "Bi2Si3O9", "space_group": "P6_3/m", "property": "shifts of the vibrations at Γ with pressure", "method": {"name": "harmonic modes at Γ, from force constants by perturbation theory in r²SCAN, in cells with 2% less and more volume, with the shape and atoms relaxed", "program": "The DFT code, with our own scripts for the modes and their slopes", "known_error": "In our tests on 14 insulators without moments, half of 62 measured slopes, all under 10 cm⁻¹ per GPa, were met within 0.4, and nine in ten within 1.1."}, "notes": ["A Grüneisen parameter is −d ln ν/d ln V, and a slope is that times the frequency over the bulk modulus, both at zero pressure and 0 K.", "In our tests, two codes' Grüneisen parameters differed by up to 0.15 for lines above 170 cm⁻¹, and mostly by up to 0.4 for those from 90 to 150, and none under 90 was compared. For a line near 90 cm⁻¹ that pressure softens fast, they were −5.9 and −4.4.", "Polar modes are taken at their transverse frequencies.", "The vibrations are calculated without spin–orbit coupling, which can shift them with such heavy atoms.", "The remaining notes are on the crystal's structure and ground state.", "With spin–orbit coupling a gap in r²SCAN is usually too narrow, so it needn't be nearer the real one than the gap without."], "values": {"highest_mode_slope_cm-1_per_GPa": 6.6, "highest_mode_gruneisen_parameter": 0.35, "least_gruneisen_parameter_of_modes_from_50_cm-1": -0.4, "modes": [{"frequency_cm-1": 63, "symmetry": "E2u", "allowed_in": "neither Raman nor infrared", "gruneisen_parameter": 0.7, "slope_cm-1_per_GPa": 0.8, "kinetic_energy_and_motion": "Bi 91%"}, {"frequency_cm-1": 71, "symmetry": "Bg", "allowed_in": "neither Raman nor infrared", "gruneisen_parameter": 3.4, "slope_cm-1_per_GPa": 4.2, "kinetic_energy_and_motion": "Bi 81%"}, {"frequency_cm-1": 90, "symmetry": "E2g", "allowed_in": "Raman", "gruneisen_parameter": 3.0, "slope_cm-1_per_GPa": 4.8, "kinetic_energy_and_motion": "Bi 72%, O 18%"}, {"frequency_cm-1": 93, "symmetry": "E1g", "allowed_in": "Raman", "gruneisen_parameter": 0.5, "slope_cm-1_per_GPa": 0.8, "kinetic_energy_and_motion": "Bi 77%, O 23%"}, {"frequency_cm-1": 112, "symmetry": "Ag", "allowed_in": "Raman", "gruneisen_parameter": 1.1, "slope_cm-1_per_GPa": 2.2, "kinetic_energy_and_motion": "Bi 90%"}, {"frequency_cm-1": 115, "symmetry": "E1g", "allowed_in": "Raman", "gruneisen_parameter": -0.4, "slope_cm-1_per_GPa": -0.7, "kinetic_energy_and_motion": "O 74%, Bi 15%; turns Si₃O₉ groups"}, {"frequency_cm-1": 135, "symmetry": "E2u", "allowed_in": "neither Raman nor infrared", "gruneisen_parameter": -0.2, "slope_cm-1_per_GPa": -0.6, "kinetic_energy_and_motion": "O 84%; turns Si₃O₉ groups"}, {"frequency_cm-1": 137, "symmetry": "Bu", "allowed_in": "neither Raman nor infrared", "gruneisen_parameter": 1.0, "slope_cm-1_per_GPa": 2.5, "kinetic_energy_and_motion": "Bi 87%"}, {"frequency_cm-1": 138, "symmetry": "Au", "allowed_in": "infrared", "gruneisen_parameter": -0.2, "slope_cm-1_per_GPa": -0.4, "kinetic_energy_and_motion": "O 90%; bends Si₃O₉ groups"}, {"frequency_cm-1": 152, "symmetry": "E1u", "allowed_in": "infrared", "gruneisen_parameter": 0.3, "slope_cm-1_per_GPa": 0.9, "kinetic_energy_and_motion": "O 44%, Bi 33%, Si 23%; shifts Si₃O₉ groups"}, {"frequency_cm-1": 165, "symmetry": "Bg", "allowed_in": "neither Raman nor infrared", "gruneisen_parameter": -0.1, "slope_cm-1_per_GPa": -0.2, "kinetic_energy_and_motion": "O 98%; bends Si₃O₉ groups"}, {"frequency_cm-1": 175, "symmetry": "E2g", "allowed_in": "Raman", "gruneisen_parameter": 0.17, "slope_cm-1_per_GPa": 0.5, "kinetic_energy_and_motion": "O 47%, Si 28%, Bi 24%; shifts Si₃O₉ groups"}, {"frequency_cm-1": 189, "symmetry": "E2u", "allowed_in": "neither Raman nor infrared", "gruneisen_parameter": 0.48, "slope_cm-1_per_GPa": 1.6, "kinetic_energy_and_motion": "O 93%; bends Si₃O₉ groups"}, {"frequency_cm-1": 201, "symmetry": "E1g", "allowed_in": "Raman", "gruneisen_parameter": 0.89, "slope_cm-1_per_GPa": 3.1, "kinetic_energy_and_motion": "O 91%; bends Si₃O₉ groups"}, {"frequency_cm-1": 209, "symmetry": "Ag", "allowed_in": "Raman", "gruneisen_parameter": 1.5, "slope_cm-1_per_GPa": 5.5, "kinetic_energy_and_motion": "O 60%, Si 31%; turns Si₃O₉ groups"}, {"frequency_cm-1": 210, "symmetry": "Au", "allowed_in": "infrared", "gruneisen_parameter": 0.51, "slope_cm-1_per_GPa": 1.9, "kinetic_energy_and_motion": "O 65%, Bi 27%"}, {"frequency_cm-1": 237, "symmetry": "Bg", "allowed_in": "neither Raman nor infrared", "gruneisen_parameter": 0.42, "slope_cm-1_per_GPa": 1.8, "kinetic_energy_and_motion": "O 58%, Si 25%, Bi 17%; shifts Si₃O₉ groups"}, {"frequency_cm-1": 245, "symmetry": "Bu", "allowed_in": "neither Raman nor infrared", "gruneisen_parameter": 0.73, "slope_cm-1_per_GPa": 3.1, "kinetic_energy_and_motion": "O 53%, Si 37%; turns Si₃O₉ groups"}, {"frequency_cm-1": 278, "symmetry": "E2g", "allowed_in": "Raman", "gruneisen_parameter": -0.09, "slope_cm-1_per_GPa": -0.4, "kinetic_energy_and_motion": "O 85%; bends Si₃O₉ groups"}, {"frequency_cm-1": 286, "symmetry": "E1u", "allowed_in": "infrared", "gruneisen_parameter": 0.0, "slope_cm-1_per_GPa": 0.0, "kinetic_energy_and_motion": "O 83%, Si 16%; bends Si₃O₉ groups"}, {"frequency_cm-1": 295, "symmetry": "Bu", "allowed_in": "neither Raman nor infrared", "gruneisen_parameter": -0.25, "slope_cm-1_per_GPa": -1.3, "kinetic_energy_and_motion": "O 81%, Si 19%; bends Si₃O₉ groups"}, {"frequency_cm-1": 314, "symmetry": "Ag", "allowed_in": "Raman", "gruneisen_parameter": -0.07, "slope_cm-1_per_GPa": -0.4, "kinetic_energy_and_motion": "O 86%; bends Si₃O₉ groups"}, {"frequency_cm-1": 339, "symmetry": "E2u", "allowed_in": "neither Raman nor infrared", "gruneisen_parameter": 0.22, "slope_cm-1_per_GPa": 1.3, "kinetic_energy_and_motion": "O 91%; bends Si₃O₉ groups"}, {"frequency_cm-1": 344, "symmetry": "Bg", "allowed_in": "neither Raman nor infrared", "gruneisen_parameter": 0.85, "slope_cm-1_per_GPa": 5.1, "kinetic_energy_and_motion": "O 100%; bends Si₃O₉ groups"}, {"frequency_cm-1": 363, "symmetry": "E1u", "allowed_in": "infrared", "gruneisen_parameter": 0.26, "slope_cm-1_per_GPa": 1.6, "kinetic_energy_and_motion": "O 96%; bends Si₃O₉ groups"}, {"frequency_cm-1": 373, "symmetry": "E1g", "allowed_in": "Raman", "gruneisen_parameter": 0.6, "slope_cm-1_per_GPa": 3.9, "kinetic_energy_and_motion": "O 90%; bends Si₃O₉ groups"}, {"frequency_cm-1": 375, "symmetry": "E2g", "allowed_in": "Raman", "gruneisen_parameter": 0.36, "slope_cm-1_per_GPa": 2.3, "kinetic_energy_and_motion": "O 87%; bends Si₃O₉ groups"}, {"frequency_cm-1": 397, "symmetry": "Au", "allowed_in": "infrared", "gruneisen_parameter": 0.56, "slope_cm-1_per_GPa": 3.9, "kinetic_energy_and_motion": "O 98%; bends Si₃O₉ groups"}, {"frequency_cm-1": 417, "symmetry": "E1u", "allowed_in": "infrared", "gruneisen_parameter": -0.07, "slope_cm-1_per_GPa": -0.5, "kinetic_energy_and_motion": "O 59%, Si 40%; bends Si₃O₉ groups"}, {"frequency_cm-1": 427, "symmetry": "E2g", "allowed_in": "Raman", "gruneisen_parameter": 0.1, "slope_cm-1_per_GPa": 0.8, "kinetic_energy_and_motion": "O 67%, Si 31%; bends Si₃O₉ groups"}, {"frequency_cm-1": 468, "symmetry": "Ag", "allowed_in": "Raman", "gruneisen_parameter": 0.3, "slope_cm-1_per_GPa": 2.5, "kinetic_energy_and_motion": "O 66%, Si 34%; bends Si₃O₉ groups"}, {"frequency_cm-1": 479, "symmetry": "E2u", "allowed_in": "neither Raman nor infrared", "gruneisen_parameter": 0.04, "slope_cm-1_per_GPa": 0.3, "kinetic_energy_and_motion": "O 64%, Si 34%; bends Si₃O₉ groups"}, {"frequency_cm-1": 482, "symmetry": "E1g", "allowed_in": "Raman", "gruneisen_parameter": 0.06, "slope_cm-1_per_GPa": 0.5, "kinetic_energy_and_motion": "O 60%, Si 37%; bends Si₃O₉ groups"}, {"frequency_cm-1": 499, "symmetry": "Bu", "allowed_in": "neither Raman nor infrared", "gruneisen_parameter": 0.39, "slope_cm-1_per_GPa": 3.4, "kinetic_energy_and_motion": "O 75%, Si 25%; bends Si₃O₉ groups"}, {"frequency_cm-1": 540, "symmetry": "Bg", "allowed_in": "neither Raman nor infrared", "gruneisen_parameter": 0.15, "slope_cm-1_per_GPa": 1.4, "kinetic_energy_and_motion": "O 75%, Si 24%; bends Si₃O₉ groups"}, {"frequency_cm-1": 542, "symmetry": "Au", "allowed_in": "infrared", "gruneisen_parameter": 0.16, "slope_cm-1_per_GPa": 1.5, "kinetic_energy_and_motion": "O 63%, Si 33%; bends Si₃O₉ groups"}, {"frequency_cm-1": 558, "symmetry": "Ag", "allowed_in": "Raman", "gruneisen_parameter": 0.02, "slope_cm-1_per_GPa": 0.2, "kinetic_energy_and_motion": "O 82%, Si 17%; bends Si₃O₉ groups"}, {"frequency_cm-1": 564, "symmetry": "Bu", "allowed_in": "neither Raman nor infrared", "gruneisen_parameter": 0.07, "slope_cm-1_per_GPa": 0.7, "kinetic_energy_and_motion": "O 87%; bends Si₃O₉ groups"}, {"frequency_cm-1": 626, "symmetry": "Ag", "allowed_in": "Raman", "gruneisen_parameter": 0.21, "slope_cm-1_per_GPa": 2.3, "kinetic_energy_and_motion": "O 53%, Si 46%; stretches Si–O symmetrically"}, {"frequency_cm-1": 631, "symmetry": "Bu", "allowed_in": "neither Raman nor infrared", "gruneisen_parameter": 0.16, "slope_cm-1_per_GPa": 1.8, "kinetic_energy_and_motion": "Si 52%, O 47%; stretches Si–O symmetrically"}, {"frequency_cm-1": 742, "symmetry": "E1u", "allowed_in": "infrared", "gruneisen_parameter": 0.16, "slope_cm-1_per_GPa": 2.1, "kinetic_energy_and_motion": "Si 57%, O 43%; stretches Si–O"}, {"frequency_cm-1": 750, "symmetry": "E2g", "allowed_in": "Raman", "gruneisen_parameter": 0.19, "slope_cm-1_per_GPa": 2.5, "kinetic_energy_and_motion": "Si 59%, O 41%; stretches Si–O"}, {"frequency_cm-1": 914, "symmetry": "E1u", "allowed_in": "infrared", "gruneisen_parameter": 0.37, "slope_cm-1_per_GPa": 5.9, "kinetic_energy_and_motion": "O 69%, Si 31%; stretches Si–O symmetrically"}, {"frequency_cm-1": 924, "symmetry": "E2g", "allowed_in": "Raman", "gruneisen_parameter": 0.47, "slope_cm-1_per_GPa": 7.5, "kinetic_energy_and_motion": "O 71%, Si 29%; stretches Si–O symmetrically"}, {"frequency_cm-1": 941, "symmetry": "E2u", "allowed_in": "neither Raman nor infrared", "gruneisen_parameter": 0.57, "slope_cm-1_per_GPa": 9.4, "kinetic_energy_and_motion": "O 59%, Si 41%; stretches Si–O antisymmetrically"}, {"frequency_cm-1": 951, "symmetry": "E1g", "allowed_in": "Raman", "gruneisen_parameter": 0.67, "slope_cm-1_per_GPa": 11.0, "kinetic_energy_and_motion": "O 62%, Si 38%; stretches Si–O antisymmetrically"}, {"frequency_cm-1": 957, "symmetry": "Au", "allowed_in": "infrared", "gruneisen_parameter": 0.46, "slope_cm-1_per_GPa": 7.7, "kinetic_energy_and_motion": "O 61%, Si 39%; stretches Si–O antisymmetrically"}, {"frequency_cm-1": 972, "symmetry": "Ag", "allowed_in": "Raman", "gruneisen_parameter": 0.23, "slope_cm-1_per_GPa": 3.9, "kinetic_energy_and_motion": "O 76%, Si 24%; stretches Si–O antisymmetrically"}, {"frequency_cm-1": 973, "symmetry": "Bu", "allowed_in": "neither Raman nor infrared", "gruneisen_parameter": 0.23, "slope_cm-1_per_GPa": 4.0, "kinetic_energy_and_motion": "O 77%, Si 23%; stretches Si–O antisymmetrically"}, {"frequency_cm-1": 1013, "symmetry": "Ag", "allowed_in": "Raman", "gruneisen_parameter": 0.38, "slope_cm-1_per_GPa": 6.7, "kinetic_energy_and_motion": "O 71%, Si 29%; stretches Si–O"}, {"frequency_cm-1": 1024, "symmetry": "Bu", "allowed_in": "neither Raman nor infrared", "gruneisen_parameter": 0.39, "slope_cm-1_per_GPa": 7.0, "kinetic_energy_and_motion": "O 71%, Si 28%; stretches Si–O"}, {"frequency_cm-1": 1027, "symmetry": "E2g", "allowed_in": "Raman", "gruneisen_parameter": 0.22, "slope_cm-1_per_GPa": 4.0, "kinetic_energy_and_motion": "O 85%, Si 15%; stretches Si–O"}, {"frequency_cm-1": 1030, "symmetry": "E1u", "allowed_in": "infrared", "gruneisen_parameter": 0.23, "slope_cm-1_per_GPa": 4.1, "kinetic_energy_and_motion": "O 84%, Si 16%; stretches Si–O"}, {"frequency_cm-1": 1078, "symmetry": "Bg", "allowed_in": "neither Raman nor infrared", "gruneisen_parameter": 0.35, "slope_cm-1_per_GPa": 6.6, "kinetic_energy_and_motion": "O 58%, Si 42%; stretches Si–O antisymmetrically"}], "bulk_modulus_GPa": 57, "percent_change_of_axes_for_1_percent_of_volume": {"a": 0.26, "c": 0.47}}, "structure": {"cell": {"a": 6.844, "c": 9.51}, "sites": [["Bi", "4f", "1/3", "2/3", 0.0252], ["Si", "6h", 0.2793, 0.0653, 0.25], ["O", "6h", 0.0565, 0.8102, 0.25], ["O", "12i", 0.0787, 0.6632, 0.6086]], "relaxed_in": "r²SCAN", "starting_structure": "a calculated one from the Materials Project"}, "ground_state": {"method": "r²SCAN", "program": "dft", "energy_above_hull_meV_per_atom": 3, "magnetic_order": "none"}, "notes_on_the_results": {"notes": ["A separate calculation of its harmonic spectrum, by frozen waves, found no imaginary mode at its own wavevectors.", "The remaining notes are on the crystal's structure and ground state.", "Without spin–orbit coupling, a wide gap in r²SCAN of an oxide of Bi is typically within about 10% of the measured edge of absorption."]}, "run_times": {"this_property": ["r²SCAN relaxation in a fixed cell, 5 runs (28 atoms, 144 k-points): from 11 s (1 step) to 19 s (5 steps) on 16 vCPUs (AMD EPYC), summing to 77 s.", "r²SCAN DFPT Γ-point phonons with their ground state, 3 runs (28 atoms, 48 k-points): 52 to 56 s each on 16 vCPUs (AMD EPYC), summing to 2.7 min.", "Together these used 63 vCPU-minutes."]}}